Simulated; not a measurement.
{"pair": "Ca–Xe", "atomic_numbers": [20, 54], "series": ["Short-range repulsion between Ca and another atom", "Short-range repulsion between Xe and another atom"], "about": "The energy of two neutral atoms as they're pushed together, over that of the separate atoms in the same method. It sets how an ion scatters and slows in plasma etching, sputtering and implantation. Each value is that of the lowest electronic state found with the nuclei at rest. A real collision can be too fast to stay in that state, and can eject electrons, and in a solid the neighbours change the last few eV.", "method": "All-electron calculations in PySCF, spin-unrestricted, with scalar relativity (spin-free X2C), Gaussian nuclei, density fitting and no spin–orbit coupling. The basis is Dyall's uncontracted all-electron triple-zeta one, to which we added even-tempered diffuse functions, and d and f functions in its gaps. It has no counterpoise correction. Of the functionals, r²SCAN is the main one, and only ωB97M-V has a term for dispersion.", "search": "At each distance r²SCAN searched the spins and the numbers of filled σ, π, δ and φ orbitals, in the like double-zeta basis, with real orbitals and the symmetry C2v. It moved one electron at a time, tried the neighbouring distances' configurations and orbitals, and tried opposite spins on the two atoms. The other methods ranked up to twelve of its configurations within 2 eV of its lowest, in that basis. Its own lowest few and each of theirs were then run in the triple-zeta basis, where each method gives its lowest. They all start from r²SCAN's orbitals, so they can miss a state that it puts higher or lacks, as where Hartree–Fock would part the two spins further, or slide into another of the same symmetry. No solution's stability was tested, so one may be a saddle point, and too high. For each free atom, up to eight within 2 eV were run in every method. A d-block atom was also run from every high-spin filling of its s and d orbitals, and of their hybrids. Under about 100 eV, Hartree–Fock then made a like search of its own for the pair, and gives the lower of its two results. MP2 and CCSD(T) weren't run on that search's states.", "correlated_methods": "CCSD(T) is unrestricted MP2 in the triple-zeta basis, plus the difference between CCSD(T) and MP2 in the double-zeta one, without its highest empty orbitals. For the pair it's the lowest over the configurations that are lowest in r²SCAN, ωB97M-V or MP2. A run with an amplitude over 0.6 has broken down, and isn't counted, for the pair or for an atom. CCSD(T) also needs the same Hartree–Fock determinant in both bases. So under 100 eV it isn't given where a jump in the difference between their MP2 correlation energies suggests otherwise, as at about 0.2% of points. MP2 and CCSD(T) correlate the outer 36 of the 74 electrons, and are given only at distances where a gap still lies between those and the rest. In MP2 tests of four heavy pairs that freeze shallow shells, that raised the repulsion by up to 4% at 20 to 110 eV, and by up to 16% at a few eV.", "formulas": "ZBL, Kr–C and Molière aren't calculations of this pair. They're the general screened Coulomb formulas that simulators of sputtering and implantation use, with the last two on Firsov's screening length, as in SDTrimSP's manual (Mutzke et al., report IPP 2019-02).", "numerical_checks": "A sample of 89 pairs was searched again, about twice as widely. Atoms with open d shells are the hardest to search, and there is one such atom in 39 of those pairs, and two in 14. Of the sample's 1845 distances, the second search was over 0.05 eV lower at 5 (at worst by 0.08 eV, for Mg–La at 2.2 Å, or 4% of its energy of 2.11 eV), and the first at 4 (at worst by 0.12 eV, for Br–Zr at 2 Å, or 7.1% of its energy of -1.67 eV). At 24 test geometries of 12 pairs, a much finer grid, exact integrals on the same density, and dropping fewer nearly dependent functions each moved r²SCAN's repulsion by at most 0.004 eV, and at most 0.7%.", "lab_check": "This sort of pair hasn't been checked against measurements, which we have only for pairs of noble gases. Pairs of noble gases missed our check against 26 curves of 14 pairs, which were fitted to the scattering of fast beams between 1954 and 1974, and mostly come from one review (Leonas, Sov. Phys. Usp. 15, 266 (1973)). At the middles of those curves, from 0.4 to 78 eV, r²SCAN's closest approach is off by a mean 5.4% (the mark was 5%, the signed mean is +3.7% and the worst 13%), CCSD(T)'s by 5.4% and the ZBL formula's by 9.7%. In its changes between pairs, of a mean 0.61 Å, r²SCAN is off by 21% (the mark was a third), with the right sign in 219 of the 222 over 0.1 Å.", "free_atoms_in_r²SCAN": {"Ca": {"spin": 0, "highest_filled_level_eV": -3.83}, "Xe": {"spin": 0, "highest_filled_level_eV": -8.59}}, "energies_eV": [{"distance_Å": 0.25, "r²SCAN": 10997.9, "LDA": 10971.1, "PBE0": 10993.4, "ωB97M-V": 11000.0, "Hartree–Fock": 11019.3, "MP2": 11010.3, "CCSD(T)": 11011.9, "ZBL": 11027.5, "Kr–C": 10658.5, "Molière": 10720.6}, {"distance_Å": 0.3, "r²SCAN": 7132.3, "LDA": 7112.2, "PBE0": 7129.3, "ωB97M-V": 7134.4, "Hartree–Fock": 7148.6, "MP2": 7141.6, "ZBL": 7129.0, "Kr–C": 6920.0, "Molière": 7224.6}, {"distance_Å": 0.35, "r²SCAN": 4817.9, "LDA": 4801.1, "PBE0": 4815.8, "ωB97M-V": 4820.0, "Hartree–Fock": 4832.0, "MP2": 4825.2, "CCSD(T)": 4826.1, "ZBL": 4812.1, "Kr–C": 4680.0, "Molière": 5094.0}, {"distance_Å": 0.4, "r²SCAN": 3392.5, "LDA": 3377.5, "PBE0": 3390.8, "ωB97M-V": 3394.6, "Hartree–Fock": 3405.8, "MP2": 3398.8, "CCSD(T)": 3399.8, "ZBL": 3359.6, "Kr–C": 3265.7, "Molière": 3707.1}, {"distance_Å": 0.45, "r²SCAN": 2475.4, "LDA": 2461.7, "PBE0": 2474.2, "ωB97M-V": 2477.4, "Hartree–Fock": 2489.7, "MP2": 2481.6, "CCSD(T)": 2482.8, "ZBL": 2410.0, "Kr–C": 2336.8, "Molière": 2759.8}, {"distance_Å": 0.5, "r²SCAN": 1852.1, "LDA": 1840.2, "PBE0": 1851.3, "ωB97M-V": 1854.1, "Hartree–Fock": 1866.0, "MP2": 1858.1, "CCSD(T)": 1859.3, "ZBL": 1767.5, "Kr–C": 1707.4, "Molière": 2089.2}, {"distance_Å": 0.6, "r²SCAN": 1054.5, "LDA": 1045.5, "PBE0": 1054.0, "ωB97M-V": 1056.4, "Hartree–Fock": 1066.0, "MP2": 1059.2, "CCSD(T)": 1060.2, "ZBL": 1001.4, "Kr–C": 958.6, "Molière": 1240.4}, {"distance_Å": 0.7, "r²SCAN": 635.7, "LDA": 628.9, "PBE0": 635.7, "ωB97M-V": 637.7, "Hartree–Fock": 646.2, "MP2": 639.5, "CCSD(T)": 640.6, "ZBL": 597.8, "Kr–C": 567.1, "Molière": 760.7}, {"distance_Å": 0.8, "r²SCAN": 411.0, "LDA": 405.4, "PBE0": 411.3, "ωB97M-V": 413.0, "Hartree–Fock": 421.4, "MP2": 414.1, "CCSD(T)": 415.5, "ZBL": 371.0, "Kr–C": 348.8, "Molière": 477.0}, {"distance_Å": 0.9, "r²SCAN": 279.7, "LDA": 274.9, "PBE0": 280.0, "ωB97M-V": 281.5, "Hartree–Fock": 289.2, "MP2": 282.2, "CCSD(T)": 283.4, "ZBL": 237.3, "Kr–C": 220.9, "Molière": 304.0}, {"distance_Å": 1.0, "r²SCAN": 195.5, "LDA": 191.1, "PBE0": 195.6, "ωB97M-V": 196.9, "Hartree–Fock": 204.2, "MP2": 197.4, "CCSD(T)": 198.5, "ZBL": 155.6, "Kr–C": 143.0, "Molière": 196.2}, {"distance_Å": 1.1, "r²SCAN": 136.4, "LDA": 133.3, "PBE0": 136.9, "ωB97M-V": 138.3, "Hartree–Fock": 143.4, "MP2": 138.6, "CCSD(T)": 139.5, "ZBL": 104.2, "Kr–C": 94.15, "Molière": 128.0}, {"distance_Å": 1.2, "r²SCAN": 95.72, "LDA": 92.79, "PBE0": 96.2, "ωB97M-V": 97.36, "Hartree–Fock": 101.9, "MP2": 97.64, "CCSD(T)": 98.24, "ZBL": 71.09, "Kr–C": 62.8, "Molière": 84.14}, {"distance_Å": 1.3, "r²SCAN": 68.7, "LDA": 66.16, "PBE0": 69.06, "ωB97M-V": 70.11, "Hartree–Fock": 74.46, "MP2": 70.18, "CCSD(T)": 70.79, "ZBL": 49.34, "Kr–C": 42.32, "Molière": 55.71}, {"distance_Å": 1.4, "r²SCAN": 50.1, "LDA": 48.05, "PBE0": 50.45, "ωB97M-V": 51.43, "Hartree–Fock": 55.14, "MP2": 51.64, "CCSD(T)": 52.09, "ZBL": 34.78, "Kr–C": 28.75, "Molière": 37.1}, {"distance_Å": 1.5, "r²SCAN": 36.83, "LDA": 34.58, "PBE0": 36.88, "ωB97M-V": 37.53, "Hartree–Fock": 41.3, "MP2": 37.46, "CCSD(T)": 38.02, "ZBL": 24.87, "Kr–C": 19.66, "Molière": 24.84}, {"distance_Å": 1.6, "r²SCAN": 26.75, "LDA": 24.83, "PBE0": 26.82, "ωB97M-V": 27.36, "Hartree–Fock": 30.63, "MP2": 27.28, "CCSD(T)": 27.83, "ZBL": 18.01, "Kr–C": 13.52, "Molière": 16.7}, {"distance_Å": 1.8, "r²SCAN": 14.25, "LDA": 12.84, "PBE0": 14.34, "ωB97M-V": 14.72, "Hartree–Fock": 17.08, "MP2": 14.67, "CCSD(T)": 15.09, "ZBL": 9.789, "Kr–C": 6.476, "Molière": 7.639}, {"distance_Å": 2.0, "r²SCAN": 7.601, "LDA": 6.579, "PBE0": 7.699, "ωB97M-V": 7.949, "Hartree–Fock": 9.583, "MP2": 7.928, "CCSD(T)": 8.212, "ZBL": 5.532, "Kr–C": 3.145, "Molière": 3.537}, {"distance_Å": 2.2, "r²SCAN": 4.067, "LDA": 3.34, "PBE0": 4.167, "ωB97M-V": 4.324, "Hartree–Fock": 5.437, "MP2": 4.305, "CCSD(T)": 4.484, "ZBL": 3.227, "Kr–C": 1.544, "Molière": 1.655}, {"distance_Å": 2.4, "r²SCAN": 2.212, "LDA": 1.701, "PBE0": 2.309, "ωB97M-V": 2.408, "Hartree–Fock": 3.171, "MP2": 2.379, "CCSD(T)": 2.489, "ZBL": 1.929, "Kr–C": 0.764, "Molière": 0.78}, {"distance_Å": 2.6, "r²SCAN": 1.247, "LDA": 0.885, "PBE0": 1.335, "ωB97M-V": 1.398, "Hartree–Fock": 1.938, "MP2": 1.363, "CCSD(T)": 1.43, "ZBL": 1.175, "Kr–C": 0.381, "Molière": 0.371}, {"distance_Å": 2.8, "r²SCAN": 0.741, "LDA": 0.473, "PBE0": 0.813, "ωB97M-V": 0.854, "Hartree–Fock": 1.257, "MP2": 0.819, "CCSD(T)": 0.864, "ZBL": 0.726, "Kr–C": 0.191, "Molière": 0.177}, {"distance_Å": 3.0, "r²SCAN": 0.466, "LDA": 0.252, "PBE0": 0.518, "ωB97M-V": 0.543, "Hartree–Fock": 0.864, "MP2": 0.514, "CCSD(T)": 0.551, "ZBL": 0.454, "Kr–C": 0.096, "Molière": 0.085}, {"distance_Å": 3.25, "r²SCAN": 0.279, "LDA": 0.1, "PBE0": 0.304, "ωB97M-V": 0.313, "Hartree–Fock": 0.575, "MP2": 0.296, "CCSD(T)": 0.331, "ZBL": 0.256, "Kr–C": 0.041, "Molière": 0.034}, {"distance_Å": 3.5, "r²SCAN": 0.173, "LDA": 0.016, "PBE0": 0.176, "ωB97M-V": 0.173, "Hartree–Fock": 0.394, "MP2": 0.165, "CCSD(T)": 0.201, "ZBL": 0.145, "Kr–C": 0.018, "Molière": 0.014}, {"distance_Å": 3.75, "r²SCAN": 0.107, "LDA": -0.029, "PBE0": 0.097, "ωB97M-V": 0.084, "Hartree–Fock": 0.27, "MP2": 0.083, "CCSD(T)": 0.118, "ZBL": 0.083, "Kr–C": 0.008, "Molière": 0.006}, {"distance_Å": 4.0, "r²SCAN": 0.063, "LDA": -0.051, "PBE0": 0.048, "ωB97M-V": 0.031, "Hartree–Fock": 0.183, "MP2": 0.032, "CCSD(T)": 0.065, "ZBL": 0.048, "Kr–C": 0.003, "Molière": 0.002}, {"distance_Å": 4.4, "r²SCAN": 0.021, "LDA": -0.056, "PBE0": 0.008, "ωB97M-V": -0.009, "Hartree–Fock": 0.095, "MP2": -0.009, "CCSD(T)": 0.019, "ZBL": 0.02, "Kr–C": 0.001, "Molière": 0.001}], "closest_approach": {"about": "The turning point of a head-on collision with that energy in the centre-of-mass frame, by interpolating each method's energies.", "values": [{"energy_eV": 1, "distance_Å": {"r²SCAN": 2.682, "LDA": 2.562, "PBE0": 2.714, "ωB97M-V": 2.734, "Hartree–Fock": 2.919, "MP2": 2.719, "CCSD(T)": 2.74, "ZBL": 2.666, "Kr–C": 2.323, "Molière": 2.334}, "formulas'_errors_in_%_of_r²SCAN's_distance": {"ZBL": -0.6, "Kr–C": -13.4, "Molière": -13.0}, "of_the_methods_but_Hartree–Fock": {"spread_in_%_of_r²SCAN's_distance": 6.6, "against_ZBL": "they disagree on the sign"}}, {"energy_eV": 3, "distance_Å": {"r²SCAN": 2.299, "LDA": 2.232, "PBE0": 2.31, "ωB97M-V": 2.323, "Hartree–Fock": 2.422, "MP2": 2.321, "CCSD(T)": 2.335, "ZBL": 2.228, "Kr–C": 2.013, "Molière": 2.043}, "formulas'_errors_in_%_of_r²SCAN's_distance": {"ZBL": -3.1, "Kr–C": -12.4, "Molière": -11.1}, "of_the_methods_but_Hartree–Fock": {"spread_in_%_of_r²SCAN's_distance": 4.5, "against_ZBL": "all stop the atoms farther apart"}}, {"energy_eV": 10, "distance_Å": {"r²SCAN": 1.913, "LDA": 1.875, "PBE0": 1.916, "ωB97M-V": 1.925, "Hartree–Fock": 1.985, "MP2": 1.924, "CCSD(T)": 1.935, "ZBL": 1.793, "Kr–C": 1.681, "Molière": 1.731}, "formulas'_errors_in_%_of_r²SCAN's_distance": {"ZBL": -6.3, "Kr–C": -12.1, "Molière": -9.5}, "of_the_methods_but_Hartree–Fock": {"spread_in_%_of_r²SCAN's_distance": 3.1, "against_ZBL": "all stop the atoms farther apart"}}, {"energy_eV": 30, "distance_Å": {"r²SCAN": 1.564, "LDA": 1.543, "PBE0": 1.565, "ωB97M-V": 1.571, "Hartree–Fock": 1.607, "MP2": 1.57, "CCSD(T)": 1.576, "ZBL": 1.444, "Kr–C": 1.389, "Molière": 1.453}, "formulas'_errors_in_%_of_r²SCAN's_distance": {"ZBL": -7.7, "Kr–C": -11.2, "Molière": -7.1}, "of_the_methods_but_Hartree–Fock": {"spread_in_%_of_r²SCAN's_distance": 2.1, "against_ZBL": "all stop the atoms farther apart"}}, {"energy_eV": 100, "distance_Å": {"r²SCAN": 1.187, "LDA": 1.179, "PBE0": 1.189, "ωB97M-V": 1.192, "Hartree–Fock": 1.206, "MP2": 1.193, "CCSD(T)": 1.195, "ZBL": 1.111, "Kr–C": 1.085, "Molière": 1.159}, "formulas'_errors_in_%_of_r²SCAN's_distance": {"ZBL": -6.5, "Kr–C": -8.6, "Molière": -2.4}, "of_the_methods_but_Hartree–Fock": {"spread_in_%_of_r²SCAN's_distance": 1.3, "against_ZBL": "all stop the atoms farther apart"}}, {"energy_eV": 300, "distance_Å": {"r²SCAN": 0.881, "LDA": 0.877, "PBE0": 0.881, "ωB97M-V": 0.883, "Hartree–Fock": 0.89, "MP2": 0.883, "CCSD(T)": 0.885, "ZBL": 0.847, "Kr–C": 0.832, "Molière": 0.903}, "formulas'_errors_in_%_of_r²SCAN's_distance": {"ZBL": -3.9, "Kr–C": -5.5, "Molière": 2.5}, "of_the_methods_but_Hartree–Fock": {"spread_in_%_of_r²SCAN's_distance": 0.9, "against_ZBL": "all stop the atoms farther apart"}}, {"energy_eV": 1000, "distance_Å": {"r²SCAN": 0.61, "LDA": 0.608, "PBE0": 0.61, "ωB97M-V": 0.61, "Hartree–Fock": 0.612, "MP2": 0.611, "CCSD(T)": 0.611, "ZBL": 0.6, "Kr–C": 0.592, "Molière": 0.643}, "formulas'_errors_in_%_of_r²SCAN's_distance": {"ZBL": -1.6, "Kr–C": -2.9, "Molière": 5.5}, "of_the_methods_but_Hartree–Fock": {"spread_in_%_of_r²SCAN's_distance": 0.4, "against_ZBL": "all stop the atoms farther apart"}}, {"energy_eV": 3000, "distance_Å": {"r²SCAN": 0.4189, "LDA": 0.4182, "PBE0": 0.4189, "ωB97M-V": 0.419, "Hartree–Fock": 0.4197, "MP2": 0.4193, "CCSD(T)": 0.4193, "ZBL": 0.4166, "Kr–C": 0.4124, "Molière": 0.4355}, "formulas'_errors_in_%_of_r²SCAN's_distance": {"ZBL": -0.6, "Kr–C": -1.6, "Molière": 4.0}, "of_the_methods_but_Hartree–Fock": {"spread_in_%_of_r²SCAN's_distance": 0.3, "against_ZBL": "all stop the atoms farther apart"}}]}, "momentum_transfer_cross_section": {"about": "The classical scattering integral of 1 − cos θ over the impact area, at that energy in the centre-of-mass frame, by our own quadrature. A calculated curve counts only where it's positive, so the pair's attraction is left out. The nuclear stopping is the energy that the moving atom loses to one at rest, integrated over the impact area, and so is that area times half its loss in a head-on collision. It's for the elements' mean masses, and leaves out electronic stopping.", "values": [{"energy_eV": 100, "area_Å²": {"r²SCAN": 5.29, "LDA": 5.2, "PBE0": 5.3, "ωB97M-V": 5.34, "Hartree–Fock": 5.5, "MP2": 5.34, "CCSD(T)": 5.36, "ZBL": 4.54, "Kr–C": 4.31, "Molière": 4.85}, "formulas'_errors_in_%_of_r²SCAN's_area": {"ZBL": -14.1, "Kr–C": -18.4, "Molière": -8.4}, "nuclear_stopping": {"Ca on Xe": {"energy_in_the_laboratory_eV": 131, "eV_Å²": {"r²SCAN": 247.0, "ZBL": 212.0}}, "Xe on Ca": {"energy_in_the_laboratory_eV": 428, "eV_Å²": {"r²SCAN": 810.0, "ZBL": 696.0}}}}, {"energy_eV": 300, "area_Å²": {"r²SCAN": 3.04, "LDA": 3.01, "PBE0": 3.04, "ωB97M-V": 3.06, "Hartree–Fock": 3.11, "MP2": 3.06, "CCSD(T)": 3.07, "ZBL": 2.71, "Kr–C": 2.62, "Molière": 3.05}, "formulas'_errors_in_%_of_r²SCAN's_area": {"ZBL": -10.7, "Kr–C": -13.8, "Molière": 0.3}, "nuclear_stopping": {"Ca on Xe": {"energy_in_the_laboratory_eV": 392, "eV_Å²": {"r²SCAN": 427.0, "ZBL": 381.0}}, "Xe on Ca": {"energy_in_the_laboratory_eV": 1283, "eV_Å²": {"r²SCAN": 1400.0, "ZBL": 1250.0}}}}, {"energy_eV": 1000, "area_Å²": {"r²SCAN": 1.48, "LDA": 1.47, "PBE0": 1.48, "ωB97M-V": 1.49, "Hartree–Fock": 1.5, "MP2": 1.49, "CCSD(T)": 1.49, "ZBL": 1.42, "Kr–C": 1.38, "Molière": 1.64}, "formulas'_errors_in_%_of_r²SCAN's_area": {"ZBL": -4.2, "Kr–C": -6.9, "Molière": 10.5}, "nuclear_stopping": {"Ca on Xe": {"energy_in_the_laboratory_eV": 1305, "eV_Å²": {"r²SCAN": 693.0, "ZBL": 664.0}}, "Xe on Ca": {"energy_in_the_laboratory_eV": 4276, "eV_Å²": {"r²SCAN": 2270.0, "ZBL": 2180.0}}}}, {"energy_eV": 3000, "area_Å²": {"r²SCAN": 0.734, "LDA": 0.731, "PBE0": 0.733, "ωB97M-V": 0.734, "Hartree–Fock": 0.737, "MP2": 0.735, "CCSD(T)": 0.736, "ZBL": 0.716, "Kr–C": 0.7, "Molière": 0.808}, "formulas'_errors_in_%_of_r²SCAN's_area": {"ZBL": -2.4, "Kr–C": -4.6, "Molière": 10.1}, "nuclear_stopping": {"Ca on Xe": {"energy_in_the_laboratory_eV": 3916, "eV_Å²": {"r²SCAN": 1030.0, "ZBL": 1000.0}}, "Xe on Ca": {"energy_in_the_laboratory_eV": 12828, "eV_Å²": {"r²SCAN": 3370.0, "ZBL": 3290.0}}}}]}, "electronic_states": {"about": "In r²SCAN. The screening is the energy as a share of the bare nuclei's repulsion. The spin is the excess of electrons with one spin over those with the other, or 2S. Where S² is well over S(S + 1), the determinant mixes several spin states, and its spin needn't be the true ground state's. Other methods' spins are given where their lowest configuration's differs. A dipole is positive if the second atom's end is. The next configuration's energy is over the lowest's, and is given only where one that was run lies within 1 eV. It has to differ in its numbers of σ, π, δ or φ electrons, or of doubly filled orbitals.", "values": [{"distance_Å": 0.25, "screening": 0.177, "electrons": "28 σ, 30 π, 12 δ, 4 φ", "S²": 2.01, "highest_filled_level_eV": -4.75, "dipole_D": 1.12, "starts_tried": 19}, {"distance_Å": 0.3, "screening": 0.138, "electrons": "29 σ, 31 π, 12 δ, 2 φ", "S²": 2.78, "highest_filled_level_eV": -4.57, "dipole_D": 0.71, "next_configuration_eV": 0.8, "starts_tried": 17}, {"distance_Å": 0.35, "screening": 0.108, "electrons": "29 σ, 32 π, 12 δ, 1 φ", "S²": 2.01, "highest_filled_level_eV": -3.79, "dipole_D": 1.19, "starts_tried": 16}, {"distance_Å": 0.4, "screening": 0.0873, "electrons": "30 σ, 32 π, 12 δ", "S²": 2.01, "highest_filled_level_eV": -4.59, "dipole_D": -0.45, "starts_tried": 14}, {"distance_Å": 0.45, "screening": 0.0716, "electrons": "30 σ, 32 π, 12 δ", "spin": 0, "S²": 0.0, "highest_filled_level_eV": -4.5, "dipole_D": -5.16, "next_configuration_eV": 0.83, "starts_tried": 8}, {"distance_Å": 0.5, "screening": 0.0595, "electrons": "30 σ, 32 π, 12 δ", "spin": 0, "S²": 0.0, "highest_filled_level_eV": -5.0, "dipole_D": -5.99, "starts_tried": 8}, {"distance_Å": 0.6, "screening": 0.0407, "electrons": "30 σ, 32 π, 12 δ", "spin": 0, "S²": 0.0, "highest_filled_level_eV": -4.2, "dipole_D": -4.4, "starts_tried": 7}, {"distance_Å": 0.7, "screening": 0.0286, "electrons": "30 σ, 32 π, 12 δ", "spin": 0, "S²": 0.0, "highest_filled_level_eV": -4.5, "dipole_D": -2.4, "starts_tried": 10}, {"distance_Å": 0.8, "screening": 0.0211, "electrons": "30 σ, 32 π, 12 δ", "spin": 0, "S²": 0.0, "highest_filled_level_eV": -5.11, "dipole_D": -1.75, "starts_tried": 13}, {"distance_Å": 0.9, "screening": 0.0162, "electrons": "30 σ, 32 π, 12 δ", "spin": 0, "S²": 0.0, "highest_filled_level_eV": -3.41, "dipole_D": -1.75, "starts_tried": 15}, {"distance_Å": 1.0, "screening": 0.0126, "electrons": "30 σ, 32 π, 12 δ", "spin": 0, "S²": 0.0, "highest_filled_level_eV": -2.34, "dipole_D": -1.4, "next_configuration_eV": 0.08, "starts_tried": 18}, {"distance_Å": 1.1, "screening": 0.00965, "electrons": "31 σ, 33 π, 10 δ", "spin": 4, "S²": 6.01, "highest_filled_level_eV": -3.42, "dipole_D": 1.13, "next_configuration_eV": 0.56, "starts_tried": 19}, {"distance_Å": 1.2, "screening": 0.00739, "electrons": "31 σ, 33 π, 10 δ", "spin": 4, "S²": 6.01, "highest_filled_level_eV": -2.86, "dipole_D": 1.15, "next_configuration_eV": 0.12, "starts_tried": 28}, {"distance_Å": 1.3, "screening": 0.00574, "electrons": "32 σ, 32 π, 10 δ", "spin": 0, "S²": 1.0, "highest_filled_level_eV": -2.79, "dipole_D": -0.18, "next_configuration_eV": 0.19, "starts_tried": 22}, {"distance_Å": 1.4, "screening": 0.00451, "electrons": "33 σ, 32 π, 9 δ", "highest_filled_level_eV": -2.85, "dipole_D": -0.96, "next_configuration_eV": 0.6, "starts_tried": 19}, {"distance_Å": 1.5, "screening": 0.00355, "electrons": "34 σ, 32 π, 8 δ", "spin": 0, "S²": 0.0, "highest_filled_level_eV": -2.79, "dipole_D": -2.04, "next_configuration_eV": 0.02, "starts_tried": 16}, {"distance_Å": 1.6, "screening": 0.00275, "electrons": "34 σ, 32 π, 8 δ", "spin": 0, "S²": 0.0, "highest_filled_level_eV": -2.96, "dipole_D": -1.5, "next_configuration_eV": 0.53, "starts_tried": 12}, {"distance_Å": 1.8, "screening": 0.00165, "electrons": "34 σ, 32 π, 8 δ", "spin": 0, "S²": 0.0, "highest_filled_level_eV": -3.0, "dipole_D": -0.11, "starts_tried": 12}, {"screening": 0.000978, "electrons": "34 σ, 32 π, 8 δ", "spin": 0, "S²": 0.0, "highest_filled_level_eV": -3.02, "dipole_D": 1.32, "starts_tried": 12}, {"distance_Å": 2.2, "screening": 0.000575, "electrons": "34 σ, 32 π, 8 δ", "spin": 0, "S²": 0.0, "highest_filled_level_eV": -3.04, "dipole_D": 2.56, "starts_tried": 12}, {"distance_Å": 2.4, "screening": 0.000341, "electrons": "34 σ, 32 π, 8 δ", "spin": 0, "S²": 0.0, "highest_filled_level_eV": -3.06, "dipole_D": 3.44, "next_configuration_eV": 0.97, "starts_tried": 12}, {"distance_Å": 2.6, "screening": 0.000208, "electrons": "34 σ, 32 π, 8 δ", "spin": 0, "S²": 0.0, "highest_filled_level_eV": -3.1, "dipole_D": 3.9, "starts_tried": 12}, {"distance_Å": 2.8, "screening": 0.000133, "electrons": "34 σ, 32 π, 8 δ", "spin": 0, "S²": 0.0, "highest_filled_level_eV": -3.17, "dipole_D": 3.98, "starts_tried": 12}, {"distance_Å": 3.0, "screening": 8.99e-05, "electrons": "34 σ, 32 π, 8 δ", "spin": 0, "S²": 0.0, "highest_filled_level_eV": -3.25, "dipole_D": 3.75, "starts_tried": 12}, {"distance_Å": 3.25, "screening": 5.82e-05, "electrons": "34 σ, 32 π, 8 δ", "spin": 0, "S²": 0.0, "highest_filled_level_eV": -3.36, "dipole_D": 3.19, "starts_tried": 12}, {"distance_Å": 3.5, "screening": 3.89e-05, "electrons": "34 σ, 32 π, 8 δ", "spin": 0, "S²": 0.0, "highest_filled_level_eV": -3.48, "dipole_D": 2.51, "starts_tried": 12}, {"distance_Å": 3.75, "screening": 2.57e-05, "electrons": "34 σ, 32 π, 8 δ", "spin": 0, "S²": 0.0, "highest_filled_level_eV": -3.58, "dipole_D": 1.85, "starts_tried": 12}, {"distance_Å": 4.0, "screening": 1.61e-05, "electrons": "34 σ, 32 π, 8 δ", "spin": 0, "S²": 0.0, "highest_filled_level_eV": -3.66, "dipole_D": 1.29, "starts_tried": 12}, {"distance_Å": 4.4, "screening": 5.87e-06, "electrons": "34 σ, 32 π, 8 δ", "spin": 0, "S²": 0.0, "highest_filled_level_eV": -3.75, "dipole_D": 0.64, "starts_tried": 12}]}, "convergence_with_the_basis": [{"distance_Å": 0.4, "r²SCAN_eV": {"double_zeta": 3435.8, "triple_zeta": 3392.5, "quadruple_zeta": 3384.7}, "triple_over_quadruple_in_%": 0.2}, {"distance_Å": 0.9, "r²SCAN_eV": {"double_zeta": 287.8, "triple_zeta": 279.7, "quadruple_zeta": 278.6}, "triple_over_quadruple_in_%": 0.4}, {"distance_Å": 1.6, "r²SCAN_eV": {"double_zeta": 27.25, "triple_zeta": 26.75, "quadruple_zeta": 26.64}, "triple_over_quadruple_in_%": 0.4}, {"distance_Å": 2.4, "r²SCAN_eV": {"double_zeta": 2.293, "triple_zeta": 2.212, "quadruple_zeta": 2.196}, "triple_over_quadruple_in_%": 0.7}], "against_VASP": {"about": "How close VASP's PAW files can come. These are other runs than those above: r²SCAN without spin and with Fermi smearing of 0.3 eV, for the pair and its atoms, so that both codes treat spin and occupations alike. The values are free energies. VASP had its PBE-made files, a cubic box of 11 Å and the stated cutoff. Its error is against PySCF with all electrons, and includes those of its frozen cores, its overlapping spheres, its cutoff and its box, and that of PySCF's basis. The box's reached 3.5% in tests with Cs, at 3 eV. VASP's error is given as a percentage only where the all-electron repulsion is over 3 eV. A null is a run that didn't converge or finish, as VASP's may not where its spheres overlap far.", "values": [{"distance_Å": 0.9, "all_electrons_eV": 279.7, "VASP_eV": {"Ca_pv and Xe at 400 eV": 299.6, "Ca_sv and Xe at 400 eV": 184.3, "Ca_sv_GW and Xe_sv_GW at 900 eV": 302.1}, "error_in_%": {"Ca_pv and Xe at 400 eV": 7.1, "Ca_sv and Xe at 400 eV": -34.1, "Ca_sv_GW and Xe_sv_GW at 900 eV": 8.0}}, {"distance_Å": 1.0, "all_electrons_eV": 195.2, "VASP_eV": {"Ca_pv and Xe at 400 eV": 216.6, "Ca_sv and Xe at 400 eV": 210.4, "Ca_sv_GW and Xe_sv_GW at 900 eV": 199.1}, "error_in_%": {"Ca_pv and Xe at 400 eV": 11.0, "Ca_sv and Xe at 400 eV": 7.8, "Ca_sv_GW and Xe_sv_GW at 900 eV": 2.0}}, {"distance_Å": 1.1, "all_electrons_eV": 136.9, "VASP_eV": {"Ca_pv and Xe at 400 eV": 156.3, "Ca_sv and Xe at 400 eV": 154.6, "Ca_sv_GW and Xe_sv_GW at 900 eV": 135.4}, "error_in_%": {"Ca_pv and Xe at 400 eV": 14.2, "Ca_sv and Xe at 400 eV": 13.0, "Ca_sv_GW and Xe_sv_GW at 900 eV": -1.1}}, {"distance_Å": 1.2, "all_electrons_eV": 96.0, "VASP_eV": {"Ca_pv and Xe at 400 eV": 112.9, "Ca_sv and Xe at 400 eV": 111.0, "Ca_sv_GW and Xe_sv_GW at 900 eV": 95.19}, "error_in_%": {"Ca_pv and Xe at 400 eV": 17.6, "Ca_sv and Xe at 400 eV": 15.7, "Ca_sv_GW and Xe_sv_GW at 900 eV": -0.8}}, {"distance_Å": 1.3, "all_electrons_eV": 68.65, "VASP_eV": {"Ca_pv and Xe at 400 eV": 81.85, "Ca_sv and Xe at 400 eV": 79.96, "Ca_sv_GW and Xe_sv_GW at 900 eV": 68.91}, "error_in_%": {"Ca_pv and Xe at 400 eV": 19.2, "Ca_sv and Xe at 400 eV": 16.5, "Ca_sv_GW and Xe_sv_GW at 900 eV": 0.4}}, {"distance_Å": 1.4, "all_electrons_eV": 50.17, "VASP_eV": {"Ca_pv and Xe at 400 eV": 59.14, "Ca_sv and Xe at 400 eV": 57.66, "Ca_sv_GW and Xe_sv_GW at 900 eV": 50.46}, "error_in_%": {"Ca_pv and Xe at 400 eV": 17.9, "Ca_sv and Xe at 400 eV": 14.9, "Ca_sv_GW and Xe_sv_GW at 900 eV": 0.6}}, {"distance_Å": 1.5, "all_electrons_eV": 36.62, "VASP_eV": {"Ca_pv and Xe at 400 eV": 42.27, "Ca_sv and Xe at 400 eV": 41.4, "Ca_sv_GW and Xe_sv_GW at 900 eV": 36.74}, "error_in_%": {"Ca_pv and Xe at 400 eV": 15.4, "Ca_sv and Xe at 400 eV": 13.1, "Ca_sv_GW and Xe_sv_GW at 900 eV": 0.3}}, {"distance_Å": 1.6, "all_electrons_eV": 26.68, "VASP_eV": {"Ca_pv and Xe at 400 eV": 30.13, "Ca_sv and Xe at 400 eV": 29.69, "Ca_sv_GW and Xe_sv_GW at 900 eV": 26.68}, "error_in_%": {"Ca_pv and Xe at 400 eV": 12.9, "Ca_sv and Xe at 400 eV": 11.3, "Ca_sv_GW and Xe_sv_GW at 900 eV": 0.0}}, {"distance_Å": 1.8, "all_electrons_eV": 14.22, "VASP_eV": {"Ca_pv and Xe at 400 eV": 15.46, "Ca_sv and Xe at 400 eV": 15.32, "Ca_sv_GW and Xe_sv_GW at 900 eV": 14.14}, "error_in_%": {"Ca_pv and Xe at 400 eV": 8.7, "Ca_sv and Xe at 400 eV": 7.8, "Ca_sv_GW and Xe_sv_GW at 900 eV": -0.5}}, {"distance_Å": 2.0, "all_electrons_eV": 7.571, "VASP_eV": {"Ca_pv and Xe at 400 eV": 8.056, "Ca_sv and Xe at 400 eV": 7.965, "Ca_sv_GW and Xe_sv_GW at 900 eV": 7.498}, "error_in_%": {"Ca_pv and Xe at 400 eV": 6.4, "Ca_sv and Xe at 400 eV": 5.2, "Ca_sv_GW and Xe_sv_GW at 900 eV": -1.0}}, {"distance_Å": 2.2, "all_electrons_eV": 4.026, "VASP_eV": {"Ca_pv and Xe at 400 eV": 4.244, "Ca_sv and Xe at 400 eV": 4.167, "Ca_sv_GW and Xe_sv_GW at 900 eV": 3.965}, "error_in_%": {"Ca_pv and Xe at 400 eV": 5.4, "Ca_sv and Xe at 400 eV": 3.5, "Ca_sv_GW and Xe_sv_GW at 900 eV": -1.5}}]}, "notes_on_the_results": {"doubts": ["CCSD(T) gave no result at 0.3 Å, as it or its Hartree–Fock run didn't converge, or its frozen orbitals had no gap above them in the smaller basis."]}, "run_times": ["a free atom's levels in PySCF, in r²SCAN and then Hartree–Fock, to choose its frozen core, 2 runs (1 atoms): 3 to 4 s each on 16 vCPUs (AMD EPYC).", "all-electron runs of a free atom in PySCF: a search of its configurations in r²SCAN, and then LDA, PBE0, ωB97M-V, Hartree–Fock, MP2 and CCSD(T), 2 runs (1 atoms): 25 to 53 s each on 16 vCPUs (AMD EPYC).", "all-electron runs of the pair at each distance in PySCF: a search of its configurations in r²SCAN, and then LDA, PBE0, ωB97M-V, Hartree–Fock, MP2 and CCSD(T) (2 atoms): 5,513 s on 32 vCPUs (Intel Xeon).", "a search of the pair's configurations, in all-electron Hartree–Fock in PySCF (2 atoms): 2,246 s on 16 vCPUs (AMD EPYC).", "a wider search of the pair's configurations, in all-electron r²SCAN in PySCF (2 atoms): 1,668 s on 32 vCPUs (Intel Xeon).", "all-electron r²SCAN single points without spin in PySCF, of the pair and its atoms (2 atoms): 127 s on 16 vCPUs (Intel Xeon)."]}